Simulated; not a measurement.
{"formula": "BaLa2O4", "space_group": "Pnma", "property": "point defect", "of": {"defect": "Mg on La's site", "site": ["La", "4c", 0.0733, 0.25, 0.8851]}, "method": {"name": "HSE06 supercell at one k-point, with the atoms held where r²SCAN left them after a search in PBEsol, and corrected for its size", "program": "VASP 6.6.1, with our DFT code for the band gap and the permittivities, and pydefect 0.10.1 for the correction", "known_error": "Only two deep acceptors' levels were checked, which were 0.06 and 0.13 eV deeper than measured."}, "notes": ["The remaining notes are on the crystal's structure and ground state.", "The gap in r²SCAN is typically 20 to 30% too narrow, by our tests."], "caution": "Some of these results are doubtful; see the notes after them.", "values": {"host_band_gap_eV": 4.55, "stable_charges": [1, -1], "transition_levels": [{"charges": "+1/-1", "above_valence_band_eV": 0.96, "below_conduction_band_eV": 3.59}]}, "structure": {"cell": {"a": 10.715, "b": 3.703, "c": 12.652}, "sites": [["Ba", "4c", 0.2508, 0.25, 0.1456], ["La", "4c", 0.0733, 0.25, 0.8851], ["La", "4c", 0.0844, 0.25, 0.3886], ["O", "4c", 0.0684, 0.25, 0.5778], ["O", "4c", 0.2852, 0.25, 0.8219], ["O", "4c", 0.3726, 0.25, 0.5164], ["O", "4c", 0.4915, 0.25, 0.2837]], "relaxed_in": "r²SCAN", "starting_structure": "a calculated one from the Materials Project"}, "ground_state": {"method": "r²SCAN", "program": "our DFT code", "energy_above_hull_meV_per_atom": 0, "magnetic_order": "none"}, "notes_on_the_results": {"notes": ["Charges from +3 to −1 were calculated, in a supercell of 84 atoms whose images lie 10.7 Å apart. There, at one mean-value k-point, away from Γ, VASP relaxed 14 defect structures with PBEsol, and then, with r²SCAN, the best at each charge that the defect held. A relaxation stops, often at its first step in the second functional, once it is predicted to gain under 4 meV more in the first or 8 meV in the second, and that gain is counted. One that runs out of steps may have up to 50 meV left. The size correction (after Kumagai and Oba) uses a static permittivity of 24 to 32 by axis. Of two sites it is on the one that is lowest at a charge of −1, by 0.22 eV in PBEsol. Its other charges were started only there, and on another site its levels may differ.", "VASP then ran HSE06 on three of the defect's structures and on the perfect cell, with the atoms held. Those are the states that were stable in r²SCAN or might become so, and the hybrid hasn't tested any other charge. The valence-band top is the perfect cell's highest level, moved by r²SCAN's step from its k-point to the true top, and the gap of 4.5 eV is HSE06's by our DFT code.", "As the Fermi level rises through the gap, the defect's charge goes from +1 to −1. (+1/−1) lies 0.96 eV above the valence-band top and 3.59 eV below the conduction-band bottom. It takes more than one electron at once (negative U), and there the charge 0 lies 0.38 eV higher.", "Counting from the valence-band top, the study from r²SCAN's energies, in the same gap, has (+1/−1) at 0.88 eV.", "At a charge of −1, it has 4 O at 2.03 to 2.23 Å, where La had 6 O at 2.36 to 2.55 Å (of which 2 O are now 3.05 Å away), and lies 0.3 Å off the site. At a charge of +1, it has 5 O at 2.00 to 2.13 Å, where La had 6 O at 2.36 to 2.55 Å (of which 1 O is now 3.21 Å away), and lies 0.5 Å off the site, and 2 O atoms have moved 0.9 to 1.1 Å towards the defect's site.", "Much of the conduction-band bottom lies on La, whose 4f levels r²SCAN misplaces, so the defect's levels are less sure than usual.", "Places off the site weren't searched at a charge of −1, and so small an ion may lie lower at one. This Mg has no valence electron left to give once the defect's charge is −1, so at +1 the further holes are on the host's atoms, some of which may have formed a new bond. Only the nearest neighbours are listed, so longer bonds may be left out.", "HSE06 often makes so wide a gap too narrow, by a few tenths of an eV or, in the widest, by over 2 eV, so levels may lie further from one edge or both than is given, and one just inside the true gap may be missed.", "The remaining notes are on the crystal's structure and ground state.", "Learned potentials relaxed some other structures of this formula and put them higher, and DFT didn't calculate them, so one may still be lower."]}, "run_times": {"this_property": ["Our DFT code, r²SCAN single point (28 atoms, 20 k-points): 31 s on 4 vCPUs (AMD EPYC).", "Our DFT code, HSE06 single point with band energies (28 atoms, 12 k-points, bands at 2 k-points): 4.3 min on 16 vCPUs (AMD EPYC).", "Our DFT code, r²SCAN single point with band energies (28 atoms, 48 k-points, bands at 4 k-points): 13 s on 16 vCPUs (AMD EPYC).", "Our DFT code, r²SCAN DFPT Γ-point phonons, permittivity and Born charges with their ground state (28 atoms, 20 k-points, further k-points of its own for the field's response): 88 s on 16 vCPUs (AMD EPYC).", "pydefect, finite-size charge corrections, 24 runs: 2 to 7 s each on 4 vCPUs, summing to 72 s.", "Its runs, timed or not, include those on the perfect crystal, and the semilocal search for the defect's structures."]}}